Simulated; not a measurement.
{"formula": "C12H19NO4", "space_group": "P2_1", "property": "band gap under pressure", "method": {"name": "r²SCAN+rVV10, from cells of slightly less and more volume with the shape and atoms relaxed, at 0 K", "program": "dft", "known_error": "In our tests of r²SCAN on nine mostly stiff crystals without moments, the gap's dE/d ln V was on average 1.0 eV from the measured one and its dE/dP 7 meV per GPa, though a soft crystal's error per GPa can be many times that."}, "notes": ["Its molecules, chains or layers are only weakly bound to one another, so the modulus, and any slope per GPa, is rough.", "The remaining notes are on the crystal's structure and ground state.", "In a crystal of molecules, the gap in r²SCAN+rVV10 was typically 35 to 45% narrower than by G₀W₀ in our tests."], "structure": {"cell": {"a": 9.327, "b": 5.974, "c": 10.759, "beta": 101.36}, "sites": [["C", "2a", -0.0008, 0, 0.2716], ["C", "2a", 0.0679, 0.657, 0.6454], ["C", "2a", 0.1674, 0.0459, 0.9164], ["C", "2a", 0.2717, 0.4529, 0.1914], ["C", "2a", 0.2995, 0.3109, 0.0794], ["C", "2a", 0.3081, 0.093, 0.5731], ["C", "2a", 0.373, 0.8838, 0.5692], ["C", "2a", 0.3839, 0.4361, 0.9944], ["C", "2a", 0.3828, 0.2604, 0.6493], ["C", "2a", 0.4162, 0.5073, 0.2779], ["C", "2a", 0.4798, 0.7178, 0.2769], ["C", "2a", 0.4902, 0.3413, 0.3564], ["H", "2a", 0.0076, 0.8157, 0.6404], ["H", "2a", 0.0602, 0.6915, 0.4631], ["H", "2a", 0.058, 0.0051, 0.8658], ["H", "2a", 0.0905, 0.1768, 0.0668], ["H", "2a", 0.1009, 0.3662, 0.9524], ["H", "2a", 0.1796, 0.6945, 0.6966], ["H", "2a", 0.149, 0.7148, 0.2078], ["H", "2a", 0.2135, 0.9015, 0.972], ["H", "2a", 0.2003, 0.1253, 0.5169], ["H", "2a", 0.2069, 0.3503, 0.2454], ["H", "2a", 0.2338, 0.0957, 0.8484], ["H", "2a", 0.3259, 0.5882, 0.9578], ["H", "2a", 0.3168, 0.7541, 0.5077], ["H", "2a", 0.3337, 0.4249, 0.6498], ["H", "2a", 0.3587, 0.1601, 0.1177], ["H", "2a", 0.4004, 0.3341, 0.9146], ["H", "2a", 0.42, 0.8472, 0.2178], ["H", "2a", 0.4398, 0.1784, 0.361], ["H", "2a", 0.4912, 0.4816, 0.0489], ["O", "2a", 0.0195, 0.5574, 0.8445], ["O", "2a", 0.066, 0.5688, 0.5246], ["O", "2a", 0.068, 0.8292, 0.3173], ["O", "2a", 0.1913, 0.6421, 0.1399], ["N", "2a", 0.1557, 0.2329, 0.0047]], "relaxed_in": "r²SCAN+rVV10", "starting_structure": "a measured one from the Crystallography Open Database"}, "values": {"gap_slope_with_pressure_meV_per_GPa": -75.0, "gap_slope_with_log_volume_eV": 1.22, "least_direct_gap_slope_with_log_volume_eV": 1.23, "hydrostatic_bulk_modulus_GPa": 16.3}, "ground_state": {"method": "r²SCAN+rVV10", "program": "dft", "energy_above_hull_meV_per_atom": 135, "band_gap_eV": 4.6, "magnetic_order": "none"}, "notes_on_the_results": {"notes": ["With 2% less and more volume (steps of 0.02 in ln V), and the shape and atoms relaxed, the pressure changes by +0.35 and −0.30 GPa, which is a bulk modulus of 16.3 GPa. Each 1% of volume changes a by 0.59%, b by 0.28% and c by 0.16%, and the angles too.", "The r²SCAN+rVV10 gap changes by −25 meV when squeezed and by +24 meV when stretched, so dE/d ln V is 1.22 eV and dE/dP is −75.0 meV per GPa.", "The gap stays direct, so the least direct gap has nearly the same slope."]}, "run_times": {"this_property": ["r²SCAN+rVV10 relaxation in a fixed cell, 9 runs (72 atoms, 72 k-points): from 43 s (6 steps) to 4.2 min (11 steps) on 16 vCPUs, summing to 18 min.", "r²SCAN+rVV10 single point with band energies, 3 runs (72 atoms): from 10 s (18 k-points, bands at 27 k-points) to 30 s (18 k-points, bands at 32 k-points) on 16 vCPUs, summing to 52 s.", "Together these used 5.2 vCPU-hours."]}}